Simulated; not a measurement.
{"formula": "La2Ni4GeSi3", "space_group": "P-4m2", "property": "plasma frequency and Fermi velocity", "method": {"name": "r²SCAN", "program": "The DFT code and BoltzTraP2 26.3.1", "known_error": "In our tests on 28 metals, its plasma frequencies missed the measured ones by 13% in the median and were mostly too high, most of all in the magnets Fe and FeSn, at 1.7 and 2.6 times the measured."}, "notes": ["BoltzTraP2 interpolated the bands from 780 irreducible k-points. The sums over the Fermi surface are at 300 K, without spin–orbit coupling. The plasma frequency is Drude's, unscreened. All electrons are taken to have one mean free path λ, which isn't calculated. Correlations that make electrons heavier are left out."], "values": {"plasma_frequency_eV": 4.31, "rms_fermi_velocity_1e5_m_per_s": 4.21, "resistivity_times_mean_free_path_1e-16_ohm_m2": 11.8, "lowest_plasma_frequency_eV": 2.92, "highest_plasma_frequency_eV": 4.86, "resistivity_times_mean_free_path_along_best_axis_1e-16_ohm_m2": 9.45, "resistivity_times_mean_free_path_along_worst_axis_1e-16_ohm_m2": 24.0}, "structure": {"cell": {"a": 4.11, "c": 9.664}, "sites": [["La", "2g", 0, 0.5, 0.2497], ["Ni", "1a", 0, 0, 0], ["Ni", "1b", 0.5, 0.5, 0], ["Ni", "2g", 0, 0.5, 0.626], ["Ge", "1c", 0.5, 0.5, 0.5], ["Si", "1d", 0, 0, 0.5], ["Si", "2g", 0, 0.5, 0.8794]], "relaxed_in": "r²SCAN", "starting_structure": "a calculated one from the Alexandria database"}, "ground_state": {"method": "r²SCAN", "program": "dft", "energy_above_hull_meV_per_atom": 28, "magnetic_order": "none"}, "notes_on_the_results": {"notes": ["The plasma frequency is 4.86 eV in the ab plane and 2.92 along c, with a root mean square of 4.31. On their own k-mesh, these sums have 0.65 states per eV and atom at the Fermi level.", "The resistivity times λ is 9.45 × 10⁻¹⁶ Ω m² in the ab plane and 24.0 along c, with a harmonic mean of 11.8."]}, "run_times": {"this_property": ["r²SCAN single point with band energies (10 atoms, 256 k-points, bands at 56 k-points): 27 s on 4 vCPUs (AMD EPYC).", "r²SCAN single point with band energies, 6 runs (10 atoms, 256 k-points): from 11 s (bands at 135 k-points) to 32 s (bands at 780 k-points) on 16 vCPUs (AMD EPYC), summing to 2.2 min.", "BoltzTraP2, band interpolation and Boltzmann transport, 4 runs (10 atoms, 7 bands): from 5 s (56 irreducible k-points) to 11 s (780 irreducible k-points) on 4 vCPUs (AMD EPYC), summing to 27 s.", "Together these used 39 vCPU-minutes."]}}